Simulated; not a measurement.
{"material": "amorphous SiO₂/largely crystalline HfO₂ with an oxide layer of 75% Ac and 25% Sr", "family": "dipole layers between amorphous silica and largely crystalline hafnia", "design": {"dopant": "Ac", "codopant": "Sr", "share": 25}, "added_cations_1e14_per_cm2": {"Ac": 5.44, "Sr": 1.81}, "method": "Learned potentials made this structure. NEP89 quenched the two films, and PET-MAD relaxed them, and then, with every mass set to 25 u, melted the middle of the stack at 5000 K, held it at 3200 K for 4.5 ps, cooled it to 1400 K in 9 ps and then to 100 K, and relaxed it. r²SCAN at 500 eV (PAW, Γ point, dipole correction) then relaxed it for up to 12 steps, towards 0.12 eV/Å. Atoms tagged 0 stayed where the potentials put them, and those tagged 2 moved as one body. The undoped stacks' and crystalline oxides' values were calculated beforehand in the DFT code, with the same PAW files. A threshold shift is the vacuum step of a blank, which is the same stack with a layer of HfO₂, less this stack's.", "check_against_measurements": "This method missed its check: for six elements, differences between mean shifts were 0.32 V off, where 0.25 was allowed and predicting no change gives 0.44. That supports a large change's direction, and not its size. The other quantities are unchecked. No measured shift was compared for Ac. Measured with Sr alone, in other stacks: the most negative of five caps of unknown dose (Kirsch et al., Applied Physics Letters, 2008), whose shifts were 0.25 to 0.6 V in size (Sivasubramani et al., VLSI Symposium 2007).", "limits": "There is no silicon channel, gate metal or fixed charge, and the layer was put at the interface by hand. The potentials have no explicit long-range electrostatics. PET-MAD's energies favour large dipoles more than r²SCAN's do, so it probably exaggerates differences between layers. The slab's free faces can set its gap. The melt's height is fixed by an assumed volume for each oxide, which the added thickness mostly repeats.", "note": "This is one small glass. Its step scatters from glass to glass by 0.6 to 1.2 V, depending on the layer, so only the mean of many is a prediction. A state's shares are as the DFT code divides it among the atoms, and another division would give other shares.", "zero_of_the_shifts": "The blank only adds HfO₂ to HfO₂, which should shift nothing, yet its vacuum step lies 0.26 ± 0.05 V from that of the stack with no layer, for an unknown cause. So the zero of these shifts is unsure by about that much, and those from the blank were mostly more negative than the measured ones.", "threshold_shift_of_all_cells_V": {"mean": -0.721, "standard_error": 0.079, "cells": 128, "mean_from_the_stack_with_no_layer": -0.456}, "r2SCAN": {"vacuum_step_hafnia_less_silica_eV": -0.234, "slab_gap_eV": 4.002, "highest_filled_state_shares": {"O": 0.95, "Si": 0.01, "Hf": 0.01, "Sr": 0.0, "Ac": 0.03}, "lowest_empty_state_shares": {"O": 0.7, "Si": 0.22, "Hf": 0.01, "Sr": 0.04, "Ac": 0.04}, "threshold_shift_V": -1.392, "largest_force_left_eV_per_angstrom": 0.21, "dopants": {"Ac": {"effective_coordination_number": 5.68, "oxygen_bond_angstrom": 2.537, "share_of_its_oxygens_on_Si": 0.54, "share_of_its_oxygens_on_Hf": 0.5}, "Sr": {"effective_coordination_number": 5.0, "oxygen_bond_angstrom": 2.528, "share_of_its_oxygens_on_Si": 0.55, "share_of_its_oxygens_on_Hf": 0.45}}, "Si_O_Si_bridges": 41, "oxygens_on_one_Si": 13, "O_O_bonds": 0}, "structure_from_the_learned_potentials": {"cell_angstrom": [10.5, 10.5, 30.0], "elements": "O Si O O O O O O O O O O O Si Si Si O O Si Si O O O O Si Si O Si Si O Si O Si O O O O Si O Si Si O O O Si O O O O O Si O O O O O O O Si O Si O Si O O Si Si Si Si O O O O Hf O O O Hf O O O Hf O O Hf O O Hf Hf O O Hf O O O O Hf O O O O Hf Hf O Hf O Hf Hf O Hf O O O Hf O O Hf O O Hf O O O Hf Hf O Hf O O O O Hf Hf O O Hf O O O O O Hf O O O Sr O O Ac O O O O Ac O O O O Ac Ac Ac Sr Ac", "tags": "1001100011101111001100100000111001101100011111010110100111100001110011001211212221112211222111111221212222212112122211212211211122122112211122211111111111111111111", "positions_angstrom": [[4.123, 3.915, 17.041], [8.002, 7.991, 6.259], [7.133, 3.147, 7.63], [7.915, 6.515, 9.715], [0.997, 6.806, 10.6], [8.863, 3.274, 5.722], [6.727, 7.056, 5.872], [1.797, 2.548, 8.708], [9.437, 7.009, 12.383], [4.492, 4.728, 13.008], [3.312, 7.89, 10.146], [3.029, 1.208, 6.794], [9.982, 2.72, 13.002], [4.144, 5.455, 16.489], [1.479, 4.284, 11.548], [1.775, 9.777, 13.228], [7.755, 9.486, 5.597], [6.931, 1.698, 5.373], [4.545, 4.728, 11.445], [4.665, 10.26, 12.364], [6.109, 5.636, 8.005], [7.339, 0.576, 7.733], [0.393, 3.975, 10.297], [2.779, 5.827, 8.61], [5.842, 5.8, 6.418], [6.678, 1.872, 8.5], [9.803, 2.257, 8.177], [6.895, 0.259, 6.174], [4.55, 8.847, 9.641], [8.425, 5.418, 14.208], [8.882, 6.985, 13.964], [10.271, 7.116, 8.39], [10.006, 3.238, 6.859], [3.045, 10.205, 12.329], [4.811, 3.313, 10.72], [5.298, 10.439, 6.176], [5.517, 5.79, 10.67], [6.015, 2.398, 11.368], [10.113, 4.796, 7.305], [2.876, 5.554, 7.01], [8.895, 7.682, 9.048], [6.961, 1.951, 10.093], [6.833, 3.23, 12.448], [5.1, 9.64, 10.913], [10.478, 7.808, 11.436], [1.915, 2.781, 12.034], [8.03, 8.326, 7.843], [2.894, 5.167, 10.97], [1.516, 6.285, 6.426], [5.257, 1.277, 12.259], [0.522, 1.823, 12.225], [4.183, 9.732, 8.342], [5.191, 9.633, 13.707], [0.881, 2.665, 6.21], [4.234, 6.1, 6.287], [9.519, 8.521, 10.302], [2.081, 9.326, 14.734], [0.9, 8.726, 12.345], [2.463, 6.55, 10.004], [3.01, 3.944, 6.817], [10.464, 6.344, 6.966], [6.355, 4.455, 5.602], [4.367, 0.51, 7.38], [0.892, 5.097, 12.746], [0.149, 1.43, 10.65], [6.305, 6.417, 9.393], [2.219, 2.569, 7.129], [7.271, 3.165, 6.017], [0.363, 2.507, 9.448], [5.734, 7.887, 9.153], [9.401, 7.14, 5.96], [5.075, 1.674, 8.282], [8.89, 9.826, 19.307], [9.186, 10.134, 24.199], [5.989, 9.584, 19.554], [7.47, 8.316, 17.091], [5.686, 8.671, 22.806], [9.183, 5.78, 20.499], [2.186, 0.894, 22.619], [2.187, 3.419, 22.808], [7.436, 0.928, 24.575], [7.475, 8.332, 19.056], [9.302, 2.059, 18.874], [2.225, 4.675, 18.739], [7.435, 7.552, 23.096], [3.934, 6.179, 24.567], [7.505, 7.265, 20.926], [3.939, 3.492, 19.07], [2.186, 10.136, 24.201], [3.937, 8.986, 24.627], [9.184, 0.888, 22.616], [5.459, 0.761, 20.441], [2.928, 5.531, 15.382], [0.43, 4.791, 20.395], [3.586, 10.124, 20.043], [0.402, 7.296, 20.986], [7.361, 3.202, 18.977], [3.936, 0.928, 24.571], [2.186, 8.669, 22.808], [9.292, 7.176, 18.893], [5.687, 6.145, 22.614], [2.145, 5.969, 20.422], [3.936, 2.304, 23.1], [9.186, 3.414, 22.811], [5.686, 4.888, 24.196], [7.433, 3.738, 24.626], [3.934, 7.555, 23.098], [0.421, 3.684, 18.348], [7.435, 8.986, 24.623], [4.139, 8.343, 18.98], [3.914, 2.101, 20.965], [0.437, 3.735, 24.626], [7.399, 1.699, 20.762], [5.687, 10.137, 24.199], [9.188, 8.665, 22.808], [0.433, 6.176, 24.576], [9.366, 0.922, 20.511], [5.507, 1.951, 18.862], [9.189, 6.138, 22.615], [2.17, 0.984, 20.526], [2.18, 6.143, 22.617], [3.936, 3.738, 24.626], [2.347, 2.037, 18.804], [0.263, 8.599, 19.329], [0.435, 7.549, 23.101], [3.969, 7.318, 20.881], [5.748, 5.82, 20.534], [2.059, 7.596, 19.018], [0.436, 8.985, 24.627], [7.435, 6.179, 24.567], [7.414, 3.256, 16.965], [2.186, 4.887, 24.199], [7.435, 2.301, 23.101], [0.612, 10.149, 20.508], [3.894, 4.804, 20.642], [0.436, 2.3, 23.1], [5.686, 3.42, 22.805], [0.66, 9.476, 17.523], [7.488, 4.63, 20.739], [0.452, 2.11, 21.002], [5.688, 0.894, 22.619], [9.186, 4.886, 24.2], [0.434, 0.926, 24.571], [8.993, 4.557, 18.737], [4.075, 9.398, 17.248], [9.291, 0.556, 16.988], [5.815, 7.106, 18.963], [3.306, 2.243, 14.977], [5.699, 8.215, 15.47], [5.768, 4.485, 18.97], [5.625, 5.624, 15.765], [0.592, 2.282, 16.747], [0.838, 0.611, 13.239], [1.318, 3.754, 14.821], [3.866, 6.787, 17.36], [7.629, 7.938, 14.164], [10.029, 7.235, 15.076], [0.254, 4.971, 16.802], [1.514, 7.377, 16.312], [5.422, 3.266, 14.662], [8.262, 5.601, 16.638], [8.784, 4.527, 12.007], [2.621, 0.681, 16.608]]}, "structure_after_r2SCAN": {"cell_angstrom": [10.5, 10.5, 30.0], "elements": "O Si O O O O O O O O O O O Si Si Si O O Si Si O O O O Si Si O Si Si O Si O Si O O O O Si O Si Si O O O Si O O O O O Si O O O O O O O Si O Si O Si O O Si Si Si Si O O O O Hf O O O Hf O O O Hf O O Hf O O Hf Hf O O Hf O O O O Hf O O O O Hf Hf O Hf O Hf Hf O Hf O O O Hf O O Hf O O Hf O O O Hf Hf O Hf O O O O Hf Hf O O Hf O O O O O Hf O O O Sr O O Ac O O O O Ac O O O O Ac Ac Ac Sr Ac", "tags": "1001100011101111001100100000111001101100011111010110100111100001110011001211212221112211222111111221212222212112122211212211211122122112211122211111111111111111111", "positions_angstrom": [[3.981, 4.177, 16.925], [8.002, 7.991, 6.259], [7.133, 3.147, 7.63], [7.917, 6.511, 9.688], [1.001, 6.886, 10.562], [8.863, 3.274, 5.722], [6.727, 7.056, 5.872], [1.797, 2.548, 8.708], [9.348, 7.033, 12.278], [4.489, 4.787, 12.95], [3.343, 7.907, 10.096], [3.029, 1.208, 6.794], [9.998, 2.696, 12.951], [4.037, 5.706, 16.349], [1.45, 4.328, 11.469], [1.822, 9.754, 13.164], [7.755, 9.486, 5.597], [6.931, 1.698, 5.373], [4.548, 4.836, 11.401], [4.681, 10.332, 12.243], [6.109, 5.636, 8.005], [7.339, 0.576, 7.733], [0.37, 4.002, 10.215], [2.779, 5.827, 8.61], [5.842, 5.8, 6.418], [6.678, 1.872, 8.5], [9.803, 2.257, 8.177], [6.895, 0.259, 6.174], [4.599, 8.842, 9.622], [8.63, 5.353, 14.152], [8.843, 6.972, 13.869], [10.271, 7.116, 8.39], [10.006, 3.238, 6.859], [3.096, 9.992, 12.208], [4.916, 3.516, 10.561], [5.298, 10.439, 6.176], [5.485, 5.962, 10.672], [5.948, 2.465, 11.294], [10.113, 4.796, 7.305], [2.876, 5.554, 7.01], [8.895, 7.682, 9.048], [6.974, 1.996, 10.074], [6.777, 3.136, 12.467], [5.226, 9.57, 10.891], [10.444, 7.839, 11.41], [1.927, 2.846, 11.941], [8.03, 8.326, 7.843], [2.876, 5.222, 10.944], [1.516, 6.285, 6.426], [4.942, 1.376, 11.883], [0.585, 1.845, 12.192], [4.183, 9.732, 8.342], [5.348, 9.992, 13.622], [0.881, 2.665, 6.21], [4.234, 6.1, 6.287], [9.507, 8.567, 10.259], [2.174, 9.336, 14.663], [0.826, 8.766, 12.338], [2.46, 6.594, 9.988], [3.01, 3.944, 6.817], [10.464, 6.344, 6.966], [6.355, 4.455, 5.602], [4.367, 0.51, 7.38], [0.803, 5.161, 12.612], [0.184, 1.426, 10.625], [6.306, 6.462, 9.372], [2.219, 2.569, 7.129], [7.271, 3.165, 6.017], [0.361, 2.512, 9.441], [5.757, 7.916, 9.023], [9.401, 7.14, 5.96], [5.075, 1.674, 8.282], [8.783, 10.092, 19.284], [9.081, 10.409, 24.051], [5.867, 9.817, 19.546], [7.352, 9.131, 16.956], [5.581, 8.946, 22.658], [9.048, 6.075, 20.337], [2.081, 1.168, 22.471], [2.082, 3.694, 22.66], [7.332, 1.203, 24.427], [7.365, 8.674, 18.86], [9.168, 2.323, 18.753], [2.104, 4.972, 18.624], [7.33, 7.827, 22.948], [3.83, 6.453, 24.419], [7.392, 7.548, 20.784], [3.819, 3.791, 18.937], [2.082, 10.411, 24.053], [3.832, 9.261, 24.479], [9.079, 1.163, 22.468], [5.336, 1.035, 20.308], [2.836, 5.783, 15.236], [0.301, 5.09, 20.262], [3.464, 10.441, 19.846], [0.26, 7.583, 20.84], [7.23, 3.447, 18.891], [3.832, 1.203, 24.423], [2.082, 8.944, 22.66], [9.136, 7.468, 18.698], [5.582, 6.42, 22.466], [2.029, 6.247, 20.267], [3.831, 2.578, 22.952], [9.081, 3.689, 22.663], [5.582, 5.162, 24.048], [7.328, 4.013, 24.478], [3.83, 7.829, 22.95], [0.293, 3.906, 18.248], [7.33, 9.261, 24.475], [4.056, 8.63, 18.848], [3.803, 2.398, 20.833], [0.333, 4.01, 24.478], [7.286, 1.997, 20.644], [5.582, 10.412, 24.051], [9.083, 8.94, 22.66], [0.329, 6.451, 24.428], [9.269, 1.215, 20.385], [5.402, 2.222, 18.746], [9.085, 6.413, 22.467], [2.066, 1.286, 20.383], [2.076, 6.417, 22.469], [3.832, 4.012, 24.478], [2.197, 2.364, 18.69], [0.128, 8.892, 19.205], [0.331, 7.824, 22.953], [3.911, 7.609, 20.736], [5.661, 6.133, 20.365], [1.958, 7.905, 18.918], [0.332, 9.26, 24.479], [7.331, 6.454, 24.419], [7.274, 3.418, 16.853], [2.081, 5.161, 24.051], [7.33, 2.576, 22.953], [0.527, 10.457, 20.346], [3.796, 5.115, 20.494], [0.332, 2.575, 22.952], [5.581, 3.695, 22.657], [0.493, 9.73, 17.403], [7.368, 4.91, 20.626], [0.35, 2.412, 20.861], [5.584, 1.169, 22.471], [9.082, 5.16, 24.052], [0.329, 1.201, 24.423], [8.851, 4.811, 18.621], [4.051, 9.667, 17.152], [9.049, 0.766, 16.86], [5.784, 7.389, 18.718], [3.195, 2.404, 14.938], [5.564, 8.473, 15.404], [5.672, 4.772, 18.831], [5.528, 5.824, 15.668], [0.433, 2.495, 16.669], [0.998, 0.655, 13.179], [1.212, 3.944, 14.774], [3.765, 7.025, 17.246], [7.449, 7.685, 14.157], [9.953, 7.456, 14.924], [0.143, 5.189, 16.72], [1.381, 7.526, 16.275], [5.363, 3.373, 14.726], [8.107, 5.772, 16.509], [8.743, 4.461, 11.982], [2.428, 0.854, 16.547]]}, "run_times": ["melt and quench of 2 cells with the learned potential PET-MAD, 64 runs (163 atoms): 2,123 to 6,211 s each on 4 vCPUs (AMD EPYC, Intel Xeon).", "r²SCAN relaxation, 128 runs (163 atoms): 343 to 2,501 s each on 16 vCPUs (AMD EPYC, Intel Xeon).", "HSE06 single point, 4 runs (163 atoms): 776 to 2,224 s each on 16 vCPUs (AMD EPYC, Intel Xeon)."]}